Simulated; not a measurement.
{"formula": "Mn2GeTe2F2", "space_group": "P-4m2", "property": "effective masses", "method": {"name": "r²SCAN without spin–orbit coupling or phonons, as the bare bands' conductivity masses, averaged over each edge's carriers at 300 K", "program": "The DFT code and BoltzTraP2 26.3.1", "known_error": "We have no test on magnets, whose masses depend strongly on the functional."}, "notes": ["A carrier's mass is the harmonic mean over directions.", "The distance to the next band is the least at one k-point, among the states within 0.1 eV of the edge.", "The moments are held in their order, which a real crystal may have lost at 300 K. Another order, even of nearly the same energy, can halve or double a heavy mass.", "The magnetic cell is 4 times as large as the crystal's primitive cell. That folds the bands, so the next band can be the same one, brought from another wavevector.", "The remaining notes are on the crystal's structure and ground state.", "With spin–orbit coupling a gap in r²SCAN is usually too narrow, so it needn't be nearer the real one than the gap without.", "r²SCAN can choose the wrong magnetic order, or give one to a crystal that really has none."], "caution": "Some of these results are doubtful; see the notes after them.", "structure": {"cell": {"a": 3.82, "c": 9.707}, "sites": [["Mn", "2g", 0, 0.5, 0.3731], ["Ge", "1a", 0, 0, 0], ["Te", "2g", 0, 0.5, 0.7846], ["F", "1c", 0.5, 0.5, 0.5], ["F", "1d", 0, 0, 0.5]], "relaxed_in": "r²SCAN", "starting_structure": "a calculated one from the Open Quantum Materials Database"}, "values": {"electron_mass_mₑ": 1.1, "electron_masses_by_direction_mₑ": {"in the ab plane": 0.83, "along c": 2.7}, "electron_density_of_states_mass_mₑ": 2.2, "effective_density_of_conduction_states_at_300_K_per_cm3": 7.9e+19, "distance_to_the_next_conduction_band_of_its_spin_eV": 0.0, "hole_mass_mₑ": 0.43, "hole_masses_by_direction_mₑ": {"in the ab plane": 0.44, "along c": 0.43}, "hole_density_of_states_mass_mₑ": 1.1, "effective_density_of_valence_states_at_300_K_per_cm3": 2.8e+19, "distance_to_the_next_valence_band_of_its_spin_eV": 0.27}, "ground_state": {"method": "r²SCAN", "program": "dft", "energy_above_hull_meV_per_atom": 260, "magnetic_order": "antiferromagnetic"}, "notes_on_the_results": {"notes": ["Spin–orbit coupling, which is left out, takes much of r²SCAN's gap, so the real masses may be far from these, and even several times lighter.", "Two bands of one spin meet at the conduction bottom, to within 5 meV.", "The real crystal may be a metal, without these band edges.", "The remaining notes are on the crystal's structure and ground state.", "The ground state's band edges weren't searched for again with spin–orbit coupling, so its gap with that may be too wide.", "Without a U, the gap in r²SCAN of a compound with moments on an open d shell can be several times too narrow."]}, "run_times": {"this_property": ["r²SCAN single point with band energies, 7 runs (28 atoms, 150 k-points, spin-polarised): from 22 s (bands at 1 k-point) to 7.6 min (bands at 320 k-points) on 16 vCPUs (AMD EPYC), summing to 27 min.", "BoltzTraP2, band interpolation and Boltzmann transport (28 atoms, 12 bands, 565 irreducible k-points): 10 s on 4 vCPUs (AMD EPYC).", "Together these used 7.3 vCPU-hours."]}}